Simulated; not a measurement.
{"formula": "CaZrO3", "space_group": "Pbam", "property": "band gap", "method": {"name": "HSE06, without phonons or spin–orbit coupling, but for the values that name the coupling", "program": "dft", "known_error": "In our tests on crystals other than halides to which it gave 4 to 6 eV, HSE06 missed 14 measured band gaps by 0.4 eV on average, nearly always too narrow, and 28 edges of absorption by as much, either way."}, "values": {"band_gap_eV": 5.33, "gap_type": "direct", "valence_top_at": "Γ", "conduction_bottom_at": "Γ", "least_direct_gap_eV": 5.33, "band_gap_with_spin_orbit_eV": 5.33}, "structure": {"cell": {"a": 5.755, "b": 11.332, "c": 8.026}, "sites": [["Ca", "4g", 0.2119, 0.1371, 0], ["Ca", "4h", 0.2447, 0.1119, 0.5], ["Zr", "8i", 0.2421, 0.3746, 0.2502], ["O", "4e", 0, 0, 0.3108], ["O", "4f", 0, 0.5, 0.32], ["O", "4g", 0.2316, 0.932, 0], ["O", "4h", 0.2462, 0.8166, 0.5], ["O", "8i", 0.0233, 0.7413, 0.1851]], "relaxed_in": "r²SCAN", "starting_structure": "a calculated one from the Alexandria database"}, "ground_state": {"method": "r²SCAN", "program": "dft", "energy_above_hull_meV_per_atom": 27, "band_gap_eV": 4.3, "magnetic_order": "none"}, "notes_on_the_results": {"notes": ["Spin–orbit coupling doesn't change the gap in r²SCAN on this structure, and so is taken not to change HSE06's.", "The remaining notes are on the crystal's structure and ground state.", "The crystal lies 27 meV per atom above another structure of this formula, a measured one (COD 1532747) in space group Pnma."]}, "run_times": {"this_property": ["HSE06 single point with band energies (40 atoms, 18 k-points, bands at 7 k-points): 26 s on 16 vCPUs (AMD EPYC).", "r²SCAN+SOC single point with band energies (40 atoms, 16 k-points, with a search for the band edges over many further k-points): 74 s on 16 vCPUs (Intel Xeon).", "Together these used 27 vCPU-minutes.", "Of these, the runs added for a study of the band edges with spin–orbit coupling (methods run: r²SCAN+SOC) used 20 vCPU-minutes.", "A calculation may also rest on runs that weren't added for it."]}}